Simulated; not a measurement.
{"formula": "HfZr2Ni4Bi4", "space_group": "I-42m", "property": "relaxed structure and formation energy", "method": {"name": "r²SCAN", "program": "dft", "known_error": "On compounds other than oxides and halides in our tests, it missed measured formation enthalpies by 0.06 eV per atom and volumes by 1.6% on average. Its competing phases and elements may have used one too. Put on one zero, their energies agreed within 0.13 meV per atom in nine of ten, but about one magnetic run in fifty ended in another state."}, "notes": ["A learned potential took the relaxation's first steps, and DFT finished it. No distortion of lower symmetry was looked for, except any that an order of spins or orbitals brings, so the crystal may be unstable against one.", "The values with spin–orbit coupling rest on a further run, with no atom moved. All the others leave it out. In our tests on four compounds of Pb, formation energies lay 0.12 eV per atom below measured enthalpies on average without the coupling, and 0.03 below with it.", "The hull is built from a list of measured and predicted phases of these elements, in the same method. Most of those were relaxed by a learned potential and then loosely by DFT, which in a few left the potential's cell as it was.", "In our tests the cohesive energies of 22 transition metals missed by 0.4 eV per atom on average, and a compound carries its elements' errors in proportion.", "Without spin–orbit coupling, which lowers free atoms of Tl, Pb, Bi and Po, the cohesive energy is too high.", "A label such as Bi1 counts that element's sites, in the structure's order.", "Our list of phases has no other structure of this formula, so none was compared.", "Without spin–orbit coupling, the gap in r²SCAN of a compound of Pb, Bi or Po can be far wider than the real one, as it is in PbTe and Bi₂Te₃."], "caution": "Some of these results are doubtful; see the notes after them.", "values": {"formation_energy_eV_per_atom": -0.419, "energy_above_hull_meV_per_atom": 0, "cohesive_energy_eV_per_atom": 4.55, "band_gap_eV": 0.5, "gap_is_direct": false, "least_direct_gap_eV": 1.04, "density_g_per_cm3": 10.14, "volume_Å3_per_atom": 21.31, "magnetic_order": "none", "formation_energy_with_spin_orbit_eV_per_atom": -0.373, "band_gap_with_spin_orbit_eV": 0.48, "least_direct_gap_with_spin_orbit_eV": 0.86, "dimensions_of_bonding": 3, "is_polar": false, "nearest_neighbours_Å": {"Hf–Ni": 2.59, "Zr–Ni": 2.64, "Ni–Bi": 2.65}, "neighbours": {"Hf": "4 Ni at 2.59 Å and 6 Bi (4 at 3.10 and 2 at 3.27 Å)", "Zr": "4 Ni at 2.64 Å and 6 Bi (2 at 3.05 and 4 at 3.11 Å)", "Ni": "1 Hf at 2.59 Å, 2 Zr at 2.64 Å and 4 Bi (1 at 2.65, 1 at 2.66 and 2 at 2.71 Å)", "Bi1": "4 Ni at 2.71 Å, 2 Zr at 3.05 Å and 2 Hf at 3.10 Å", "Bi2": "4 Ni (2 at 2.65 and 2 at 2.66 Å), 4 Zr at 3.11 Å and 1 Hf at 3.27 Å"}, "lowest_mixture_of_other_formulas": [{"formula": "Zr3Ni4Bi4", "space_group": "I-42m", "share_of_atoms": 0.667, "formation_energy_eV_per_atom": -0.445, "structure_is_from": "OQMD"}, {"formula": "HfNiBi", "space_group": "Pmma", "share_of_atoms": 0.227, "formation_energy_eV_per_atom": -0.393, "structure_is_from": "Alexandria"}, {"formula": "HfNi3", "space_group": "R-3m", "share_of_atoms": 0.061, "formation_energy_eV_per_atom": -0.498, "structure_is_from": "the Materials Project"}, {"formula": "Bi", "share_of_atoms": 0.045}], "energy_above_that_mixture_meV_per_atom": -2}, "structure": {"cell": {"a": 6.195, "c": 12.219}, "sites": [["Hf", "2a", 0, 0, 0], ["Zr", "4d", 0, 0.5, 0.25], ["Ni", "8i", 0.2337, 0.2337, 0.1295], ["Bi", "4c", 0, 0.5, 0], ["Bi", "4e", 0, 0, 0.268]], "relaxed_in": "r²SCAN", "before_relaxation": {"source": "a calculated one from the Open Quantum Materials Database", "space_group": "I-42m", "cell": {"a": 6.229, "c": 12.307}, "sites": [["Hf", "2a", 0, 0, 0], ["Zr", "4d", 0, 0.5, 0.25], ["Ni", "8i", 0.2334, 0.2334, 0.1289], ["Bi", "4c", 0, 0.5, 0], ["Bi", "4e", 0, 0, 0.268]]}}, "notes_on_the_results": {"notes": ["With a gap as narrow as this crystal's, r²SCAN can put the wrong valley lowest, as it does in Ge.", "The formation energy is relative to hcp Hf, ω-Zr (lower in r²SCAN than its usual form), ferromagnetic fcc Ni and rhombohedral Bi.", "No moments survive from a start with parallel spins.", "The band gap is indirect, from the zone-boundary point k = (0.5, 0.5, 0) to the zone-boundary point k = (0, 0, 1). The least direct gap lies at a point near k = (0.33, 0, 1). Here k is in the reciprocal axes of the conventional cell."]}, "run_times": {"relaxation_and_ground_state": ["The learned potential PET-OMat, first guess at the structure, which DFT may not use (11 atoms): 9 s on 4 vCPUs (AMD EPYC).", "r²SCAN single point, 4 runs (11 atoms): from 13 s (75 k-points) to 27 s (200 k-points) on 4 vCPUs (AMD EPYC), summing to 88 s.", "r²SCAN relaxation (11 atoms, 75 k-points, 5 steps): 27 s on 4 vCPUs (AMD EPYC).", "r²SCAN single point with band energies, 2 runs (11 atoms, 5×5×5 k-mesh): 26 s (bands at 21 k-points) and 40 s (bands at 62 k-points) on 4 vCPUs (AMD EPYC).", "r²SCAN+SOC single point with band energies (11 atoms, 75 k-points, bands at 10 k-points): 25 s on 16 vCPUs (AMD EPYC).", "Together these used 19 vCPU-minutes."]}}